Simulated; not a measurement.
{"formula": "PbAl(OH)2F3", "space_group": "P-1", "property": "Bader charges", "method": {"name": "r²SCAN+rVV10, with Bader's analysis of the density", "program": "our DFT code", "known_error": "In our tests on over 100 crystals, our DFT code's and VASP's mean charges of an element differed by 0.01 e in the median, and by about 0.3 e at most, in perchlorates, where our DFT code's match a calculation with all the electrons."}, "notes": ["Sites are numbered by element in the order of the structure's list, and are given only where an element's atoms differ by 0.05 e or more.", "A Bader charge is not an oxidation state: in a salt it's usually smaller, and in an alloy it also counts how the atoms share the space.", "Our own script averages the atoms' charges, and gives any maximum of the density on a bond between two like atoms of a non-metal or metalloid to those atoms.", "The values leave out spin–orbit coupling.", "The remaining notes are on the crystal's structure and ground state.", "The gap in r²SCAN+rVV10 is typically 20 to 30% too narrow, by our tests.", "With spin–orbit coupling a gap in r²SCAN+rVV10 is usually too narrow, so it needn't be nearer the real one than the gap without."], "values": {"mean_charges_e": {"Pb": 1.56, "Al": 2.61, "O": -1.43, "H": 0.64, "F": -0.87}, "charges_of_unlike_sites_e": {"O1": -1.48, "O2": -1.38}, "mean_basin_volumes_Å3": {"Pb": 21.1, "Al": 3.1, "O": 14.0, "H": 1.5, "F": 13.8}}, "structure": {"cell": {"a": 5.047, "b": 6.154, "c": 6.784, "alpha": 104.53, "beta": 90.45, "gamma": 107.56}, "sites": [["Pb", "2i", 0.2034, 0.3164, 0.1913], ["Al", "2i", 0.1622, 0.1884, 0.6726], ["O", "2i", 0.0975, 0.8573, 0.5501], ["O", "2i", 0.0996, 0.8962, 0.1417], ["H", "2i", 0.2668, 0.8116, 0.5286], ["H", "2i", 0.2735, 0.8576, 0.1434], ["F", "2i", 0.2016, 0.4966, 0.773], ["F", "2i", 0.4233, 0.2002, 0.8625], ["F", "2i", 0.4388, 0.259, 0.5071]], "relaxed_in": "r²SCAN+rVV10", "starting_structure": "a measured one from the Crystallography Open Database"}, "ground_state": {"method": "r²SCAN+rVV10", "program": "our DFT code", "energy_above_hull_meV_per_atom": 0, "magnetic_order": "none"}, "run_times": {"this_property": ["Our DFT code, r²SCAN+rVV10 single point with Bader charges (18 atoms, 216 k-points): 12 s on 16 vCPUs (AMD EPYC)."]}}